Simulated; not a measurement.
{"formula": "Tl2Mn2CrS6", "space_group": "C2/m", "property": "electric field gradients and quadrupole couplings", "method": {"name": "r²SCAN", "program": "dft", "known_error": "In our tests on 74 crystals, none a known magnet or with a U, 83 quadrupole couplings lay typically 10% from the measured ones, but small ones can be far off, and in four salts with nearly degenerate d orbitals Fe's Mössbauer splittings were mostly 1.6 to 3 times too large."}, "notes": ["The gradients are for atoms at rest. Vzz is the tensor's principal value of largest size. A coupling is the size of eQVzz/h, for the isotope's tabulated quadrupole moment Q (Stone, IAEA, INDC(NDS)-0833, 2021). A site's number counts its element's sites in the structure's order.", "Spin–orbit coupling is left out, which can move the gradients at and beside Tl. In our tests it moved some heavy elements' by next to nothing, and Bi's in Bi₂Se₃ by over half.", "We haven't compared a gradient at Tl with measurement, so the known error doesn't cover it.", "The gradients are those of the magnetic state, whose order, uneven filling of the orbitals or slight distortion can give a site a gradient or an asymmetry that the structure's symmetry forbids. Where it makes a site's atoms differ, the largest is given. An NQR line leaves out the hyperfine field of that order, which would split it.", "The remaining notes are on the crystal's structure and ground state.", "Without a U, r²SCAN can turn an insulating sulfide or selenide with moments into a metal, as r²SCAN did GaV₄S₈ in our tests, though most such metals had no gap in HSE06 either.", "r²SCAN can give a metal moments that are too large, or that the real one lacks, and can choose the wrong order."], "caution": "Some of these results are doubtful; see the notes after them.", "structure": {"cell": {"a": 6.112, "b": 10.537, "c": 7.701, "beta": 104.97}, "sites": [["Tl", "4g", 0, 0.1651, 0], ["Mn", "4h", 0, 0.3322, 0.5], ["Cr", "2c", 0, 0, 0.5], ["S", "4i", 0.2794, 0, 0.3268], ["S", "8j", 0.2237, 0.1669, 0.6756]], "relaxed_in": "r²SCAN", "starting_structure": "a calculated one from the Alexandria database"}, "values": {"sites": {"Tl": {"Vzz_1e21_V_per_m2": -12.5, "asymmetry": 0.14}, "Mn": {"Vzz_1e21_V_per_m2": 0.6, "asymmetry": 0.45, "Vzz_axis": "at 63° to its shortest bond (to S)", "isotope": "55Mn", "quadrupole_coupling_size_MHz": 4.75, "highest_NQR_line_MHz": 1.38}, "Cr": {"Vzz_1e21_V_per_m2": 0.82, "asymmetry": 0.15, "isotope": "53Cr", "quadrupole_coupling_size_MHz": 2.96, "highest_NQR_line_MHz": 1.49}, "S1": {"Vzz_1e21_V_per_m2": -3.73, "asymmetry": 0.33, "isotope": "33S", "quadrupole_coupling_size_MHz": 6.27, "highest_NQR_line_MHz": 3.19}, "S2": {"Vzz_1e21_V_per_m2": -2.32, "asymmetry": 0.77, "isotope": "33S", "quadrupole_coupling_size_MHz": 3.9, "highest_NQR_line_MHz": 2.13}}}, "ground_state": {"method": "r²SCAN", "program": "dft", "energy_above_hull_meV_per_atom": 5, "magnetic_order": "ferromagnetic"}, "notes_on_the_results": {"notes": ["At Mn, a coarser mesh of k-points changes the gradient by 12%.", "By Löwdin's projections, Mn's d orbitals hold 5.34 electrons, and dxy + dx²−y² − (dxz + dyz)/2 − dz² is +0.01, with z along the axis of Vzz. These counts move charge from anions to cations, so they compare only between sites with like neighbours, and to about 0.03 electron. A positive imbalance makes Vzz more positive, but uneven p orbitals, which aren't counted, often outweigh it.", "At Tl, Cr, S1 and S2, a coarser mesh of k-points may change the gradient by up to a quarter, or by 0.04 × 10²¹ V/m² where it is small."]}, "run_times": {"this_property": ["r²SCAN single point with electric field gradients, 2 runs (11 atoms, spin-polarised): 70 s (360 k-points) and 2.3 min (756 k-points) on 16 vCPUs (Intel Xeon).", "r²SCAN single point (11 atoms, 432 k-points, spin-polarised): 89 s on 16 vCPUs (Intel Xeon).", "Together these used 79 vCPU-minutes."]}}